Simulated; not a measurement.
{"formula": "Ca2AcCuS4", "space_group": "Cmcm", "property": "band gap", "method": {"name": "HSE06, without phonons or spin–orbit coupling, but for the values that name the coupling", "program": "dft", "known_error": "In our tests on 80 compounds of Cu or Ag, HSE06 missed the measured gap by 0.35 eV on average, and was usually too narrow."}, "notes": ["The change that spin–orbit coupling makes to the gap is from HSE06 made self-consistent with it.", "Coordinates of k are in the reciprocal axes of the conventional cell."], "structure": {"cell": {"a": 4.024, "b": 13.132, "c": 13.746}, "sites": [["Ca", "8f", 0, 0.3687, 0.0574], ["Cu", "4c", 0, 0.8456, 0.25], ["Ac", "4c", 0, 0.112, 0.25], ["S", "4a", 0, 0, 0], ["S", "4c", 0, 0.4412, 0.25], ["S", "8f", 0, 0.2731, 0.6236]], "relaxed_in": "r²SCAN", "starting_structure": "a calculated one from the Alexandria database"}, "values": {"band_gap_eV": 2.16, "gap_type": "indirect", "valence_top_at": "Γ", "conduction_bottom_at": "zone-boundary point k = (0, 1, 0)", "least_direct_gap_eV": 2.4, "least_direct_gap_at": "zone-boundary point k = (0, 1, 0)", "band_gap_with_spin_orbit_eV": 2.17, "least_direct_gap_with_spin_orbit_eV": 2.4}, "ground_state": {"method": "r²SCAN", "program": "dft", "energy_above_hull_meV_per_atom": 16, "band_gap_eV": 1.54, "band_gap_with_spin_orbit_eV": 1.55, "magnetic_order": "none"}, "run_times": {"this_property": ["HSE06 single point with band energies (16 atoms, 24 k-points, bands at 2 k-points): 28 s on 32 vCPUs (Intel Xeon).", "HSE06 single point (16 atoms, 12 k-points): 9 s on 16 vCPUs (AMD EPYC).", "HSE06+SOC single point (16 atoms, 12 k-points): 6.2 min on 32 vCPUs (Intel Xeon).", "Together these used 3.6 vCPU-hours."]}}